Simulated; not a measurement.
{"formula": "Sn2O3", "space_group": "R-3", "property": "point defect", "of": {"defect": "Sn vacancy", "site": ["Sn", "6c", 0, 0, 0.1072]}, "method": {"name": "HSE06 supercell at one k-point, with the atoms held where r²SCAN+rVV10 left them after a search in PBEsol, and corrected for its size", "program": "VASP 6.6.1, with our DFT code for the band gap and the permittivities, and pydefect 0.10.1 for the correction", "known_error": "This sort of defect wasn't checked systematically, but donors' levels deeper than 0.1 eV were 0.3 eV from measured ones on average, and anion vacancies' 0.5 eV."}, "notes": ["Charges from +2 to −2 were calculated, in a supercell of 60 atoms whose images lie 10.6 Å apart. There, at one mean-value k-point, away from Γ, VASP relaxed 15 defect structures with PBEsol, and then, with r²SCAN+rVV10, the best at each charge that the defect held. A relaxation stops, often at its first step in the second functional, once it is predicted to gain under 4 meV more in the first or 8 meV in the second, and that gain is counted. One that runs out of steps may have up to 50 meV left. The size correction (after Kumagai and Oba) uses a static permittivity of 7.6 to 10.1 by axis. Of two sites it is on the one that is lowest at a charge of 0, by 3.30 eV in PBEsol. Its other charges were started only there, and on another site its levels may differ.", "VASP then ran HSE06 on one of the defect's structures and on the perfect cell, with the atoms held. Those are the states that were stable in r²SCAN or might become so, and the hybrid hasn't tested any other charge. The valence-band top is the perfect cell's highest level, moved by r²SCAN's step from its k-point to the true top, and the gap of 3.2 eV is HSE06's by our DFT code. These values leave out spin–orbit coupling, which hardly changes the ground state's gap.", "The remaining notes are on the crystal's structure and ground state.", "The gap in r²SCAN+rVV10 is typically 20 to 30% too narrow, by our tests."], "caution": "Some of these results are doubtful; see the notes after them.", "structure": {"cell": {"a": 5.314, "c": 20.602}, "sites": [["Sn", "6c", 0, 0, 0.1072], ["Sn", "6c", 0, 0, 0.3331], ["O", "18f", 0.0009, 0.3472, 0.0541]], "relaxed_in": "r²SCAN+rVV10", "starting_structure": "a calculated one from the Open Quantum Materials Database"}, "values": {"host_band_gap_eV": 3.21, "stable_charges": null, "transition_levels": [{"charges": "0/-1", "above_valence_band_eV": null, "below_conduction_band_eV": null}, {"charges": "-1/-2", "above_valence_band_eV": null, "below_conduction_band_eV": null}]}, "ground_state": {"method": "r²SCAN+rVV10", "program": "our DFT code", "energy_above_hull_meV_per_atom": 85, "magnetic_order": "none"}, "notes_on_the_results": {"notes": ["As the Fermi level rises through the gap, the defect's charge seems to go from 0 to −1, then −2. (0/−1) isn't settled: at a charge of 0, a further hole may well be held like the one before it, but this method can't show by how much. (−1/−2) isn't settled: at a charge of −1, its hole might trap itself in so polar a crystal, and no distortion that would trap it was calculated. It isn't known whether the defect can turn positive.", "Counting from the valence-band top, the study from r²SCAN+rVV10's energies, in the same gap, has (0/−1) not settled; (−1/−2) not settled. Not all of that study's levels are settled.", "At a charge of −2, its 3 nearest O (at first 2.14 Å away) move about 0.2 Å outwards.", "The study in r²SCAN has these doubts, which the hybrid hasn't tested. Two or more of the vacancy's holes can bond the anions around it in many ways, and the search began from few of those. In our tests on cations' vacancies a wider one lowered some states by over 1 eV, and changed the stable charges of 25 of 38, mostly by adding a positive one low in the gap. So at the charges that hold that many holes the energy may be too high, and a stable charge or a level may be missing or wrong.", "HSE06 often makes so wide a gap too narrow, by a few tenths of an eV or, in the widest, by over 2 eV, so levels may lie further from one edge or both than is given, and one just inside the true gap may be missed.", "The remaining notes are on the crystal's structure and ground state.", "Only estimates put some other structures of this formula higher, so one may still be lower. They rest partly on a stored DFT result in our DFT code's r²SCAN, shifted by a fit to the scale of our DFT code's r²SCAN+rVV10, and partly on a structure that a learned potential relaxed, and DFT didn't."]}, "run_times": {"this_property": ["Our DFT code, r²SCAN single point, 2 runs (10 atoms): 5 s (81 k-points) and 8 s (245 k-points) on 4 vCPUs (Intel Xeon).", "Our DFT code, r²SCAN single point with band energies, 4 runs (10 atoms): from 4 s (128 k-points, bands at 4 k-points) to 9 s (81 k-points, bands at 69 k-points) on 4 vCPUs, summing to 27 s.", "Our DFT code, HSE06 single point with band energies (10 atoms, 81 k-points, bands at 3 k-points): 69 s on 16 vCPUs (AMD EPYC).", "Our DFT code, r²SCAN DFPT Γ-point phonons, permittivity and Born charges with their ground state (10 atoms, 81 k-points, further k-points of its own for the field's response): 35 s on 4 vCPUs (Intel Xeon 6975P-C).", "pydefect, finite-size charge corrections, 13 runs: 2 to 3 s each on 4 vCPUs, summing to 30 s.", "Its runs, timed or not, include those on the perfect crystal, and the semilocal search for the defect's structures."]}}